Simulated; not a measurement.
{"formula": "NbMnSi", "space_group": "P4/nmm", "property": "plasma frequency and Fermi velocity", "method": {"name": "r²SCAN", "program": "The DFT code and BoltzTraP2 26.3.1", "known_error": "In our tests on 28 metals, its plasma frequencies missed the measured ones by 13% in the median and were mostly too high, most of all in the magnets Fe and FeSn, at 1.7 and 2.6 times the measured."}, "notes": ["BoltzTraP2 interpolated the bands from 550 irreducible k-points. The sums over the Fermi surface are at 300 K, without spin–orbit coupling. The plasma frequency is Drude's, unscreened. All electrons are taken to have one mean free path λ, which isn't calculated. Correlations that make electrons heavier are left out.", "These are the figures of the magnetic order that is given, and can change much with that order.", "The remaining notes are on the crystal's structure and ground state.", "r²SCAN can give a metal moments that are too large, or that the real one lacks, and can choose the wrong order."], "caution": "The crystal's structure or ground state is in some doubt; see the notes after the results.", "values": {"plasma_frequency_eV": 3.73, "rms_fermi_velocity_1e5_m_per_s": 3.94, "resistivity_times_mean_free_path_1e-16_ohm_m2": 14.7, "lowest_plasma_frequency_eV": 3.66, "highest_plasma_frequency_eV": 3.76, "resistivity_times_mean_free_path_along_best_axis_1e-16_ohm_m2": 14.4, "resistivity_times_mean_free_path_along_worst_axis_1e-16_ohm_m2": 15.1, "spin_polarisation_of_current_percent": 14}, "structure": {"origin_choice": 2, "cell": {"a": 3.569, "c": 6.68}, "sites": [["Nb", "2c", 0.25, 0.25, 0.3554], ["Mn", "2a", 0.75, 0.25, 0], ["Si", "2c", 0.25, 0.25, 0.757]], "relaxed_in": "r²SCAN", "starting_structure": "a calculated one from the Alexandria database"}, "ground_state": {"method": "r²SCAN", "program": "dft", "energy_above_hull_meV_per_atom": 43, "magnetic_order": "ferromagnetic"}, "notes_on_the_results": {"notes": ["The plasma frequency is 3.76 eV in the ab plane and 3.66 along c, with a root mean square of 3.73.", "The resistivity times λ is 14.4 × 10⁻¹⁶ Ω m² in the ab plane and 15.1 along c, with a harmonic mean of 14.7.", "The mean plasma frequency is 2.81 eV for the majority spin and 2.44 eV for the minority spin, which add in squares. In these sums the two spins have 0.28 and 0.21 states per eV and atom, with root-mean-square velocities of 3.95 and 3.92 × 10⁵ m/s. With one relaxation time, the current's spin polarisation is 14%, in favour of the majority spin.", "The remaining notes are on the crystal's structure and ground state.", "The crystal lies 43 meV per atom above another structure of this formula, one built by analogy with a form of NbFeSi, in space group Pnma.", "Another structure of this formula, a measured one (COD 1008919) in space group P-62m, lies 32 meV per atom below the crystal."]}, "run_times": {"this_property": ["r²SCAN single point with band energies (6 atoms, 1,024 k-points, bands at 90 k-points, spin-polarised): 25 s on 4 vCPUs (Intel Xeon).", "r²SCAN single point with band energies, 4 runs (6 atoms, 1,024 k-points, spin-polarised): from 11 s (bands at 220 k-points) to 19 s (bands at 320 k-points) on 16 vCPUs (Intel Xeon), summing to 60 s.", "BoltzTraP2, band interpolation and Boltzmann transport, 3 runs (6 atoms, 9 bands): from 5 s (90 irreducible k-points) to 7 s (550 irreducible k-points) on 4 vCPUs (Intel Xeon), summing to 18 s.", "Together these used 19 vCPU-minutes."]}}